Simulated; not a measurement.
{"formula": "RuO2", "space_group": "C2/m", "property": "band gap", "method": {"name": "HSE06, without phonons or spin–orbit coupling", "program": "dft", "known_error": "In our one test on a magnet of a 4d or 5d metal HSE06's gap was about 2 eV wider than the measured one, and in 44 magnetic insulators of 3d metals it missed by 0.7 eV on average."}, "notes": ["Whether the gap is direct is judged in the zone of the magnetic cell, which is twice as large as the crystal's primitive cell and folds its bands.", "An atomic sphere holds only a third to three quarters of a 4d or 5d ion's spin.", "The remaining notes are on the crystal's structure and ground state.", "Without a U, r²SCAN can turn an insulating oxide or halide with moments into a metal.", "r²SCAN can give a metal moments that are too large, or that the real one lacks, and can choose the wrong order."], "caution": "Some of these results are doubtful; see the notes after them.", "structure": {"cell": {"a": 13.995, "b": 3.114, "c": 4.617, "beta": 94.05}, "sites": [["Ru", "2a", 0, 0, 0], ["Ru", "4i", 0.3446, 0, 0.4633], ["O", "4i", 0.0956, 0, 0.3245], ["O", "4i", 0.2308, 0, 0.7011], ["O", "4i", 0.4365, 0, 0.1772]], "relaxed_in": "r²SCAN", "starting_structure": "a calculated one from the Open Quantum Materials Database"}, "values": {"band_gap_eV": 0.83, "gap_type": "indirect", "least_direct_gap_eV": 0.9, "sizes_of_the_largest_moments_within_atomic_spheres_μB": {"Ru": 1.06}}, "measured": ["Measured on RuO2 (rutile, P42/mnm): band gap 0 eV (metallic, no gap)."], "ground_state": {"method": "r²SCAN", "program": "dft", "energy_above_hull_meV_per_atom": 80, "band_gap_eV": 0.0, "magnetic_order": "antiferromagnetic"}, "notes_on_the_results": {"notes": ["HSE06 can hold up moments and open a false gap in a compound of a 4d or 5d metal that is really a metal, as many ruthenates and molybdates are.", "The structure was relaxed as a metal's, since r²SCAN leaves it no gap.", "The remaining notes are on the crystal's structure and ground state.", "The crystal lies 80 meV per atom above another structure of this formula, a measured one (COD 9007541) in space group P4_2/mnm.", "Against the structure on which the magnetic orders were first compared, the lowest one's relaxation shifts atoms by up to 0.07 Å.", "The ground state leaves out spin–orbit coupling, which is strong on Ru, and can change or remove the moments, and with them the order and any gap."]}, "run_times": {"this_property": ["HSE06 single point with band energies, 3 runs (18 atoms, 72 k-points, spin-polarised): from 57 s (bands at 11 k-points) to 71 s (bands at 9 k-points) on 16 vCPUs (AMD EPYC), summing to 3.1 min.", "PBEsol+U single point, 6 runs (18 atoms, 18 k-points, spin-polarised): 6 to 21 s each on 4 vCPUs (AMD EPYC), summing to 72 s.", "PBEsol+U search for the lowest filling of the orbitals (18 atoms, 18 k-points, spin-polarised, light settings): 2.2 min on 4 vCPUs (AMD EPYC).", "Together these used 64 vCPU-minutes."]}}